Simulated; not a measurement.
{"formula": "Ag2SiSe3", "space_group": "P2_1/c", "property": "point defect", "of": {"defect": "Si vacancy"}, "method": {"name": "r²SCAN supercell at one k-point, searched from several starting structures in PBEsol, corrected for its size, and set against HSE06's band edges", "program": "VASP 6.6.1, with our DFT code for the band edges and the permittivity, and pydefect 0.10.1 for the correction"}, "notes": ["Charges from +2 to −4 were calculated, in a supercell of 48 atoms whose images lie 9.8 Å apart. There, at one mean-value k-point, away from Γ, VASP relaxed 55 defect structures with PBEsol, and then, with r²SCAN, the best at each charge that the defect held. A relaxation stops, often at its first step in the second functional, once it is predicted to gain under 4 meV more in the first or 8 meV in the second, and that gain is counted. One that runs out of steps may have up to 50 meV left. The size correction (after Kumagai and Oba) uses a static permittivity of 10.3 to 12.2 by axis.", "Only the nearest neighbours are listed, so longer bonds may be left out.", "The remaining notes are on the crystal's structure and ground state.", "r²SCAN puts Cu's and Ag's filled d levels too high, so such a compound's gap is typically 0.6 to 1.1 eV too narrow, and can close."], "caution": "Some of these results are doubtful; see the notes after them.", "values": {"stable_charges": null, "transition_levels": null, "formation_energy_with_fermi_level_at_valence_band_top_eV": null, "formation_energy_with_fermi_level_in_mid_gap_eV": null}, "structure": {"cell": {"a": 6.865, "b": 6.967, "c": 13.838, "beta": 117.86}, "sites": [["Ag", "4e", 0.013, 0.1344, 0.3654], ["Ag", "4e", 0.266, 0.5412, 0.7605], ["Si", "4e", 0.341, 0.6551, 0.4993], ["Se", "4e", 0.0387, 0.7473, 0.8476], ["Se", "4e", 0.3448, 0.1772, 0.0239], ["Se", "4e", 0.3874, 0.6964, 0.1523]], "relaxed_in": "r²SCAN", "starting_structure": "a guess, made by putting other elements into another crystal's structure, and relaxing or resizing it with learned potentials"}, "ground_state": {"method": "r²SCAN", "program": "our DFT code", "energy_above_hull_meV_per_atom": 18, "magnetic_order": "none"}, "notes_on_the_results": {"notes": ["The band edges are HSE06's, by our DFT code, 1.7 eV apart. Aligned by the mean electrostatic potential, HSE06's valence-band top lies 0.39 eV below r²SCAN's, and its conduction-band bottom 0.18 eV above r²SCAN's, whose gap is 1.11 eV with the supercell's settings. Unless it is said below, a deep level stays put while those edges move, so its depth changes by that edge's shift.", "The defect's levels aren't settled, since at a charge of +2, −1 and −2 the whole cell rearranged. Started from the same rearrangement, the perfect supercell gains nothing that matters in PBEsol, so the rearrangement is the defect's own, and reaches too far for this cell.", "The study goes on without counting those runs of the defect, so none of the numbers below is settled. As the Fermi level rises through the gap, the defect's charge goes from 0 to −1, then −2, then −4. (0/−1) lies 0.94 eV above the valence-band top and 0.74 eV below the conduction-band bottom. (−1/−2) lies 1.06 eV above the valence-band top and 0.63 eV below the conduction-band bottom. (−2/−4) lies 1.65 eV above the valence-band top and 0.03 eV below the conduction-band bottom. It takes more than one electron at once (negative U), and there the charge −3 lies 0.12 eV higher.", "At a charge of −4, one Ag atom nearby moves 2.1 Å towards the site, and then has 3 Se at 2.58 to 2.91 Å and 1 Ag at 2.86 Å, while 2 other Ag atoms move 1.2 Å. At a charge of −2, one Ag atom nearby moves 1.5 Å towards the site, and then has 4 Se at 2.61 to 2.81 Å and 1 Ag at 3.11 Å, while 3 other Ag atoms move 1.0 to 1.1 Å towards the site, and two Se have formed a bond of 2.46 Å. At a charge of −1, with one unpaired electron and 61% of the atoms' spin on five Se and two Ag, one Ag atom nearby moves 1.5 Å towards the site, and then has 4 Se at 2.60 to 2.86 Å and 1 Ag at 3.01 Å, while 3 other Ag atoms move 1.0 Å towards the site, and two Se have formed a bond of 2.42 Å. At a charge of 0, one Se atom nearby moves 1.7 Å towards the site, and then has 2 Se at 2.39 Å and 1 Ag at 2.68 Å.", "Formation energy, not settled: 1.15 eV with the Fermi level in mid-gap (1.15 eV at the valence-band top and −0.29 eV at the conduction-band bottom), under the conditions of growth that favour the defect most, with a chemical potential, counted from the element at 0 K, of −1.58 eV for Si, in equilibrium with elemental Se and solid SiSe₂ (structure by analogy). Under the conditions that favour it least, it costs 1.08 eV more. Where the energy is below zero, the defect would form until it had moved the Fermi level. These energies put the crystal 18 meV per atom above its competing phases of other formulas, which is within the functional's error, so it is taken as level with them, which narrows the chemical potentials' range or fixes them.", "At a charge of −1 the defect can capture a hole from the valence-band top, which frees 0.94 eV. Its luminescence isn't settled, since its levels aren't, so these numbers are only for information. The atoms then move, by 26.8 amu^½ Å in mass-weighted distance, and give 0.50 eV to phonons, so the emission peaks at 0.44 eV. Of that relaxation, 0.07 eV is the correction for the cell's size, mostly for the ions' polarisation beyond it. The motion and its forces are only those within the cell. By the forces that set off that motion, the phonons' mean energy is 7 meV, and so the Huang–Rhys factor is 73. That makes the band 0.14 eV wide at half its height in the cold, and 0.38 eV at 300 K. The two states' parabolas cross 0.10 eV up, which is the classical barrier to capture without light. Any error in HSE06's gap passes into these energies.", "At a charge of +2, +1, 0, −1 and −2 at least one starting structure didn't settle, or rearranged the whole cell, and is left out. At a charge of −2 or above, the vacancy's holes can bond the anions around it in many ways. So further starting structures brought those anions together, or moved one towards the empty site. The most promising new structures, if any, were also relaxed in r²SCAN, and count where it finds them clearly lower. A still lower one isn't ruled out. That near the conduction-band bottom, and at so high a charge, (−2/−4) may not lie in the gap at all, given the error of the correction for the cell's size. Not every starting structure settled in the search for a distortion that traps a hole at a charge of −4, so a lower state at a charge of −3 may have been missed.", "These further numbers aren't settled. States at a charge of +2, −1 and −2 aren't counted, since the whole cell rearranged. If they are counted, then by r²SCAN's own states, at +2, +1, 0, −1, −2, −3 and −4, (+2/0) lies 0.17 eV above the valence-band top, (0/−1) lies 0.81 eV above the valence-band top and (−1/−2) lies 0.69 eV below the conduction-band bottom. The formation energy in mid-gap is then 1.12 eV, under the conditions of growth that favour the defect most. At a charge of −3 the search for a trapped hole found one that is bound by 1.67 eV, but without the hole that structure relaxes in PBEsol to 0.14 eV below the counted one at −4.", "The remaining notes are on the crystal's structure and ground state.", "An estimate puts this formula's other structure higher. It rests on a stored DFT result in our DFT code's r²SCAN+rVV10, shifted by a fit to the scale of our DFT code's r²SCAN. Only the shift depends on a structure that a learned potential relaxed."], "on_the_method": {"known_error": "This sort of defect wasn't checked systematically, but donors' levels deeper than 0.1 eV were 0.4 eV from measured ones on average, and anion vacancies' 0.6 eV; formation energies were 0.5 eV off for Schottky and Frenkel pairs, nearly all in halides, and a like calculation of neutral oxygen vacancies was 0.8 eV off."}}, "run_times": {"this_property": ["Our DFT code, r²SCAN single point (24 atoms, 18 k-points): 22 s on 4 vCPUs (AMD EPYC).", "Our DFT code, HSE06 single point with band energies (24 atoms, 36 k-points, bands at 3 k-points): 8.3 min on 32 vCPUs (AMD EPYC).", "Our DFT code, r²SCAN single point with band energies (24 atoms, 36 k-points, bands at 4 k-points): 13 s on 16 vCPUs (AMD EPYC).", "Our DFT code, r²SCAN DFPT Γ-point phonons, permittivity and Born charges with their ground state (24 atoms, 48 k-points, further k-points of its own for the field's response): 8.9 min on 16 vCPUs (AMD EPYC).", "pydefect, finite-size charge corrections, 67 runs: 2 to 5 s each on 4 vCPUs (AMD EPYC), summing to 2.9 min.", "Its runs, timed or not, include those on the perfect crystal, and any on an element, but not those behind its hull of competing phases."]}}